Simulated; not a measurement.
{"formula": "KGaH4", "space_group": "Pnma", "property": "point defect", "of": {"defect": "Si on Ga's site"}, "method": {"name": "DD-RSH-CAM supercell at one k-point, with the atoms held where r²SCAN left them after a search in PBEsol, and corrected for its size", "program": "VASP 6.6.1, with our DFT code for the band gap and the permittivities, and pydefect 0.10.1 for the correction", "known_error": "Seventeen donors' levels were 0.19 eV from measured ones on average, but the six deeper than 0.1 eV were 0.4 off and the worst 1.7."}, "notes": ["Charges from +1 to −1 were calculated, in a supercell of 96 atoms whose images lie 11.5 Å apart. There, at one mean-value k-point, away from Γ, VASP relaxed ten defect structures with PBEsol, and then, with r²SCAN, the best at each charge that the defect held. A relaxation stops, often at its first step in the second functional, once it is predicted to gain under 4 meV more in the first or 8 meV in the second, and that gain is counted. One that runs out of steps may have up to 50 meV left. The size correction (after Kumagai and Oba) uses a static permittivity of 6.0 to 8.2 by axis.", "Only the nearest neighbours are listed, so longer bonds may be left out.", "The remaining notes are on the crystal's structure and ground state.", "The gap in r²SCAN is typically 20 to 30% too narrow, by our tests."], "values": {"host_band_gap_eV": 8.24, "stable_charges": [1, -1], "transition_levels": [{"charges": "+1/-1", "above_valence_band_eV": 5.88, "below_conduction_band_eV": 2.35}]}, "structure": {"cell": {"a": 8.944, "b": 5.511, "c": 7.213}, "sites": [["K", "4c", 0.1793, 0.25, 0.1651], ["Ga", "4c", 0.0668, 0.25, 0.6905], ["H", "4c", 0.1998, 0.25, 0.546], ["H", "4c", 0.4078, 0.25, 0.904], ["H", "8d", 0.0835, 0.0175, 0.8198]], "relaxed_in": "r²SCAN", "starting_structure": "a measured one, of the deuterated compound, from the Crystallography Open Database"}, "ground_state": {"method": "r²SCAN", "program": "our DFT code", "energy_above_hull_meV_per_atom": 0, "magnetic_order": "none"}, "notes_on_the_results": {"notes": ["VASP then ran DD-RSH-CAM on three of the defect's structures and on the perfect cell, with the atoms held. Those are the states that were stable in r²SCAN or might become so, and the hybrid hasn't tested any other charge. The valence-band top is the perfect cell's highest level, moved by r²SCAN's step from its k-point to the true top, and the gap of 8.2 eV is DD-RSH-CAM's by our DFT code. DD-RSH-CAM's share of exact exchange falls from 100% at short range to 37% at long range, which is the inverse of the crystal's electronic permittivity, and is half way between at 0.4 Å.", "As the Fermi level rises through the gap, the defect's charge goes from +1 to −1. (+1/−1) lies 5.88 eV above the valence-band top and 2.35 eV below the conduction-band bottom. It takes more than one electron at once (negative U), and there the charge 0 lies 0.24 eV higher.", "Counting from the valence-band top, the study from r²SCAN's energies, in HSE06's gap of 6.2 eV, has (+1/−1) at 4.54 eV. That puts (+1/−1) 1.70 eV below HSE06's conduction-band bottom.", "At a charge of +1, it has 4 H at 1.48 Å, where Ga had 4 H at 1.59 Å. At a charge of −1, it has 3 H at 1.53 Å, where Ga had 4 H at 1.59 Å (of which 1 H is now 4.05 Å away), and lies 0.5 Å off the site, and 3 H atoms have moved 1.7 to 2.1 Å off their sites.", "The remaining notes are on the crystal's structure and ground state.", "An estimate puts this formula's other structure higher. It rests on a stored DFT result in ABINIT's r²SCAN, shifted by a fit to the scale of our DFT code's r²SCAN. Only the shift depends on a structure that a learned potential relaxed."]}, "run_times": {"this_property": ["Our DFT code, r²SCAN DFPT permittivity and Born charges with their ground state (24 atoms, 36 k-points, further k-points of its own for the field's response): 9 s on 16 vCPUs (AMD EPYC).", "Our DFT code, RPA@r²SCAN dielectric matrix at one q-point with its ground state (24 atoms, 2 k-points, 1,483 empty bands, 150 eV screening cutoff): 89 s on 16 vCPUs (Intel Xeon).", "Our DFT code, DD-RSH-CAM single point (24 atoms, 16 k-points): 41 s on 16 vCPUs (AMD EPYC).", "Our DFT code, DD-RSH-CAM's screened stand-in single point with band energies (24 atoms, 16 k-points, bands at 5 k-points): 90 s on 16 vCPUs (AMD EPYC).", "Our DFT code, r²SCAN single point (24 atoms, 36 k-points): 10 s on 4 vCPUs (AMD EPYC).", "Our DFT code, HSE06 single point with band energies (24 atoms, 16 k-points, bands at 5 k-points): 77 s on 16 vCPUs (AMD EPYC).", "Our DFT code, r²SCAN single point with band energies (24 atoms, 64 k-points, bands at 4 k-points): 13 s on 4 vCPUs (AMD EPYC).", "Our DFT code, r²SCAN DFPT Γ-point phonons, permittivity and Born charges with their ground state (24 atoms, 36 k-points, further k-points of its own for the field's response): 31 s on 16 vCPUs (AMD EPYC).", "pydefect, finite-size charge corrections, 11 runs: 2 to 3 s each on 4 vCPUs, summing to 24 s.", "Its runs, timed or not, include those on the perfect crystal, and the semilocal search for the defect's structures."]}}